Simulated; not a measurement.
{"formula": "Ba8Bi4O17", "space_group": "I4mm", "property": "phonon spectrum", "method": {"name": "harmonic phonons by finite displacements in r²SCAN", "program": "Our DFT code for the forces and phonopy 4.13 for the interpolation, with our own scripts for the force constants and sums", "known_error": "In our tests of r²SCAN, 11 of 136 crystals with a measured structure had an imaginary mode, and in 7 crystals whose lowest mode was at 20i to 73i cm⁻¹, VASP's lay within 9 cm⁻¹ of it."}, "notes": ["The force constants are from frozen waves at 4 distinct wavevectors, on a superlattice that is at least 12 Å across.", "The LO–TO splitting is from Born charges and ε∞ found by perturbation theory in our DFT code with r²SCAN.", "The zone's boundary is listed only where a wave doubles the cell.", "The dispersion's lines are in the reciprocal axes of the conventional cell, and run from Γ up to the wave that doubles the primitive cell. A point with * is interpolated, which is least sure for the lowest branches, and can make a real mode imaginary. At ζ = 0 the longitudinal modes have their shift for that direction.", "A negative frequency is an imaginary one.", "Wavevectors q are in the reciprocal axes of the conventional cell.", "The vibrations are calculated without spin–orbit coupling, which can shift them with such heavy atoms.", "The remaining notes are on the crystal's structure and ground state.", "The gap in r²SCAN is typically 20 to 30% too narrow, by our tests."], "caution": "Some of these results are doubtful; see the notes after them.", "structure": {"cell": {"a": 6.312, "c": 26.973}, "sites": [["Ba", "2a", 0, 0, 0], ["Ba", "2a", 0, 0, 0.3457], ["Ba", "4b", 0, 0.5, 0.0839], ["Ba", "4b", 0, 0.5, 0.2405], ["Ba", "4b", 0, 0.5, 0.4287], ["Bi", "2a", 0, 0, 0.1732], ["Bi", "2a", 0, 0, 0.5128], ["Bi", "2a", 0, 0, 0.6718], ["Bi", "2a", 0, 0, 0.8487], ["O", "2a", 0, 0, 0.0978], ["O", "2a", 0, 0, 0.2511], ["O", "2a", 0, 0, 0.4376], ["O", "2a", 0, 0, 0.5955], ["O", "2a", 0, 0, 0.7727], ["O", "8c", 0.2204, 0.2204, 0.8728], ["O", "8c", 0.2323, 0.2323, 0.5187], ["O", "8c", 0.2417, 0.2417, 0.1789]], "relaxed_in": "r²SCAN", "starting_structure": "a calculated one from the Materials Project"}, "values": {"has_imaginary_modes": true, "most_imaginary_frequency_cm-1": -95, "most_imaginary_at": "Γ", "highest_frequency_cm-1": 676, "optical_frequencies_at_gamma_cm-1": [-95, -95, -77, -49, -49, -23, -23, 27, 27, 43, 43, 53, 67, 68, 68, 77, 78, 78, 83, 83, 84, 86, 86, 89, 96, 96, 102, 102, 102, 107, 109, 109, 124, 127, 127, 129, 139, 150, 150, 154, 154, 157, 157, 176, 176, 190, 193, 193, 207, 207, 215, 232, 232, 254, 255, 255, 267, 267, 293, 293, 305, 305, 326, 335, 348, 351, 401, 401, 418, 475, 501, 511, 522, 525, 546, 549, 549, 558, 558, 568, 592, 639, 642, 676], "frequencies_at_zone_boundary_cm-1": {"q = (0, 0, 1)": [-91, -91, -77, -65, -65, -19, -19, 17, 17, 25, 25, 45, 47, 47, 49, 53, 66, 66, 75, 77, 77, 84, 85, 85, 89, 89, 91, 95, 96, 98, 100, 100, 113, 114, 114, 125, 125, 125, 138, 146, 150, 150, 154, 157, 157, 157, 176, 176, 190, 194, 194, 207, 207, 216, 232, 232, 254, 254, 268, 268, 293, 293, 305, 305, 326, 327, 336, 350, 359, 401, 401, 418, 475, 501, 511, 525, 531, 549, 549, 558, 558, 560, 569, 615, 640, 662, 676], "q = (1/2, 1/2, 0)": [-84, -81, -34, 28, 30, 36, 45, 51, 54, 55, 59, 60, 65, 65, 70, 70, 71, 74, 74, 77, 77, 81, 83, 89, 91, 94, 94, 94, 107, 108, 114, 116, 118, 124, 127, 131, 133, 135, 140, 154, 154, 160, 160, 174, 174, 177, 177, 184, 185, 185, 203, 216, 218, 219, 247, 250, 258, 263, 264, 270, 283, 286, 287, 309, 312, 339, 340, 369, 369, 372, 403, 403, 486, 512, 524, 532, 546, 552, 552, 558, 558, 563, 587, 605, 630, 636, 669], "q = (1/2, 0, 1/2)": [-80, -46, -42, -31, -26, 16, 21, 37, 39, 44, 51, 53, 56, 62, 67, 67, 71, 72, 75, 77, 80, 89, 91, 91, 94, 94, 95, 100, 101, 104, 114, 115, 117, 123, 123, 125, 128, 132, 141, 141, 148, 154, 155, 157, 159, 160, 167, 170, 191, 199, 202, 208, 225, 237, 237, 249, 251, 258, 269, 275, 283, 297, 300, 312, 315, 329, 334, 335, 344, 372, 406, 455, 477, 500, 510, 512, 520, 538, 551, 560, 564, 564, 588, 608, 636, 645, 672]}, "dispersion_cm-1": {"(ζ, 0, 0)": {"ζ = 0": [-95, -94, -77, -49, -47, -23, -18, 0, 0, 0, 27, 28, 43, 53, 62, 67, 69, 69, 77, 78, 79, 83, 84, 85, 86, 89, 95, 96, 101, 102, 102, 105, 107, 109, 109, 124, 127, 129, 132, 139, 150, 154, 155, 155, 157, 166, 176, 182, 190, 193, 193, 207, 215, 216, 232, 248, 254, 255, 262, 267, 289, 293, 293, 305, 326, 335, 335, 348, 351, 401, 418, 445, 475, 501, 511, 522, 525, 546, 549, 552, 558, 568, 592, 605, 639, 642, 676], "ζ = 1/2*": [-80, -47, -41, -31, -26, 16, 22, 37, 39, 46, 51, 53, 54, 62, 67, 67, 71, 72, 75, 77, 80, 89, 91, 91, 93, 94, 95, 100, 101, 104, 114, 115, 118, 123, 123, 126, 128, 130, 141, 142, 148, 154, 155, 158, 159, 160, 167, 170, 191, 199, 202, 208, 225, 236, 237, 249, 251, 258, 269, 275, 284, 297, 301, 312, 315, 329, 335, 335, 344, 372, 406, 455, 477, 500, 510, 512, 520, 538, 551, 560, 564, 564, 588, 608, 636, 645, 672], "ζ = 1": [-91, -91, -77, -65, -65, -19, -19, 17, 17, 25, 25, 45, 47, 47, 49, 53, 66, 66, 75, 77, 77, 84, 85, 85, 89, 89, 91, 95, 96, 98, 100, 100, 113, 114, 114, 125, 125, 125, 138, 146, 150, 150, 154, 157, 157, 157, 176, 176, 190, 194, 194, 207, 207, 216, 232, 232, 254, 254, 268, 268, 293, 293, 305, 305, 326, 327, 336, 350, 359, 401, 401, 418, 475, 501, 511, 525, 531, 549, 549, 558, 558, 560, 569, 615, 640, 662, 676]}, "(ζ, ζ, 0)": {"ζ = 0": [-95, -94, -77, -49, -47, -23, -18, 0, 0, 0, 27, 28, 43, 53, 62, 67, 69, 69, 77, 78, 79, 83, 84, 85, 86, 89, 95, 96, 101, 102, 102, 105, 107, 109, 109, 124, 127, 129, 132, 139, 150, 154, 155, 155, 157, 166, 176, 182, 190, 193, 193, 207, 215, 216, 232, 248, 254, 255, 262, 267, 289, 293, 293, 305, 326, 335, 335, 348, 351, 401, 418, 445, 475, 501, 511, 522, 525, 546, 549, 552, 558, 568, 592, 605, 639, 642, 676], "ζ = 1/4*": [-91, -55, -33, -25, -17, 18, 33, 40, 41, 45, 48, 50, 52, 61, 62, 62, 67, 69, 74, 80, 80, 83, 88, 89, 93, 95, 98, 100, 105, 107, 110, 111, 113, 115, 117, 123, 127, 135, 136, 144, 146, 153, 154, 161, 164, 169, 175, 180, 181, 194, 206, 214, 222, 225, 236, 244, 253, 264, 265, 270, 283, 292, 299, 316, 321, 326, 333, 345, 358, 398, 407, 410, 486, 508, 513, 519, 530, 544, 551, 557, 559, 567, 591, 604, 635, 642, 672], "ζ = 1/2": [-84, -81, -34, 28, 30, 36, 45, 51, 54, 55, 59, 60, 65, 65, 70, 70, 71, 74, 74, 77, 77, 81, 83, 89, 91, 94, 94, 94, 107, 108, 114, 116, 118, 124, 127, 131, 133, 135, 140, 154, 154, 160, 160, 174, 174, 177, 177, 184, 185, 185, 203, 216, 218, 219, 247, 250, 258, 263, 264, 270, 283, 286, 287, 309, 312, 339, 340, 369, 369, 372, 403, 403, 486, 512, 524, 532, 546, 552, 552, 558, 558, 563, 587, 605, 630, 636, 669]}, "(0, 0, ζ)": {"ζ = 0": [-95, -95, -77, -49, -49, -23, -23, 0, 0, 0, 27, 27, 43, 43, 53, 68, 69, 69, 77, 78, 78, 83, 83, 84, 86, 86, 89, 95, 96, 102, 102, 102, 109, 109, 112, 125, 127, 127, 134, 140, 150, 150, 155, 157, 157, 161, 176, 176, 190, 193, 193, 207, 207, 215, 232, 232, 255, 255, 267, 267, 293, 293, 305, 305, 326, 327, 335, 351, 359, 401, 401, 418, 475, 501, 512, 525, 529, 549, 549, 558, 558, 560, 570, 615, 640, 663, 676], "ζ = 1/2*": [-93, -93, -77, -57, -57, -21, -21, 14, 14, 25, 26, 26, 45, 45, 53, 63, 67, 67, 76, 77, 77, 84, 84, 84, 87, 87, 92, 93, 96, 101, 101, 101, 111, 111, 113, 125, 126, 126, 136, 142, 150, 150, 155, 157, 157, 160, 176, 176, 190, 193, 193, 207, 207, 215, 232, 232, 254, 254, 268, 268, 293, 293, 305, 305, 327, 327, 336, 350, 359, 401, 401, 418, 475, 501, 511, 525, 530, 549, 549, 558, 558, 560, 570, 615, 640, 663, 676], "ζ = 1": [-91, -91, -77, -65, -65, -19, -19, 17, 17, 25, 25, 45, 47, 47, 49, 53, 66, 66, 75, 77, 77, 84, 85, 85, 89, 89, 91, 95, 96, 98, 100, 100, 113, 114, 114, 125, 125, 125, 138, 146, 150, 150, 154, 157, 157, 157, 176, 176, 190, 194, 194, 207, 207, 216, 232, 232, 254, 254, 268, 268, 293, 293, 305, 305, 326, 327, 336, 350, 359, 401, 401, 418, 475, 501, 511, 525, 531, 549, 549, 558, 558, 560, 569, 615, 640, 662, 676]}}, "density_of_states": {"bin_width_cm-1": 40, "percent_of_modes": [4, 14, 16, 10, 8, 6, 6, 5, 4, 2, 2, 1, 4, 6, 3, 2, 2], "percent_imaginary": 5.6}, "mean_frequency_cm-1": null, "zero_point_energy_meV_per_atom": null, "vibrational_entropy_J_per_K_mol_atoms": null, "isochoric_heat_capacity_J_per_K_mol_atoms": null}, "ground_state": {"method": "r²SCAN", "program": "our DFT code", "energy_above_hull_meV_per_atom": 45, "magnetic_order": "none"}, "notes_on_the_results": {"notes": ["There are imaginary modes at 4 of the 4 wavevectors that were calculated. The lowest calculated mode is 95i cm⁻¹ at Γ. It has 88% of its kinetic energy on O and 10% on Ba. O moves furthest. So the crystal would distort at 0 K, unless zero-point motion prevents it. Heat can make such a structure stable, which harmonic phonons can't show.", "The optical frequencies at Γ are without the shift of the longitudinal modes, which takes none above the highest.", "The sums over the modes don't count as values, since they need every mode to be real. With every imaginary mode, which is 5.6% of all, taken as a real one of the same size, the sums over the zone give a mean frequency of 228 cm⁻¹, a zero-point energy of 42.5 meV per atom, and at 298 K an entropy of 33.1 and a heat capacity of 21.7 J/(K·mol of atoms). The lowest gap in the spectrum runs from 456 to 475 cm⁻¹.", "The remaining notes are on the crystal's structure and ground state.", "Another structure of this formula, one from the Materials Project in space group Cm, lies 35 meV per atom below the crystal."]}, "run_times": {"this_property": ["Our DFT code, r²SCAN single point (29 atoms, 72 k-points): 49 s on 4 vCPUs (AMD EPYC).", "Our DFT code, r²SCAN single point, 141 runs: from 19 s (29 atoms, 72 k-points) to 2.3 min (58 atoms, 36 k-points) on 16 vCPUs, summing to 2.7 h.", "Our DFT code, r²SCAN DFPT permittivity and Born charges with their ground state (29 atoms, 25 k-points, further k-points of its own for the field's response): 63 s on 16 vCPUs (AMD EPYC).", "phonopy, phonon spectrum and thermal properties from given force constants (29 atoms): 7 s on 4 vCPUs (AMD EPYC).", "phonopy, phonon density of states from given force constants (29 atoms): 4 s on 4 vCPUs (AMD EPYC).", "phonopy, phonon dispersion from given force constants (29 atoms): 2 s on 4 vCPUs (AMD EPYC).", "Together these used 43 vCPU-hours."]}}